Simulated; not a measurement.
{"formula": "Al4SiO8", "space_group": "C2/m", "property": "point defect", "of": {"defect": "interstitial O"}, "method": {"name": "r²SCAN supercell at one k-point, searched from several starting structures in PBEsol, corrected for its size, and set against HSE06's band edges", "program": "VASP 6.6.1, with our DFT code for the band edges and the permittivity, our DFT code for the search for higher spins, and pydefect 0.10.1 for the correction"}, "notes": ["Charges from +2 to −2 were calculated, in a supercell of 104 atoms whose images lie 10.7 Å apart. There, at one mean-value k-point, away from Γ, VASP relaxed 17 defect structures with PBEsol, and then, with r²SCAN, the best at each charge that the defect held. A relaxation stops, often at its first step in the second functional, once it is predicted to gain under 4 meV more in the first or 8 meV in the second, and that gain is counted. One that runs out of steps may have up to 50 meV left. The size correction (after Kumagai and Oba) uses a static permittivity of 7.1 to 10.0 by axis.", "The remaining notes are on the crystal's structure and ground state.", "The gap in r²SCAN is typically 20 to 30% too narrow, by our tests."], "caution": "Some of these results are doubtful; see the notes after them.", "structure": {"cell": {"a": 11.779, "b": 2.854, "c": 9.036, "beta": 125.56}, "sites": [["Al", "4i", 0.2415, 0, 0.6399], ["Al", "4i", 0.4611, 0, 0.2804], ["Si", "2a", 0, 0, 0], ["O", "4i", 0.1116, 0, 0.6974], ["O", "4i", 0.1577, 0, 0.2116], ["O", "4i", 0.3558, 0, 0.5391], ["O", "4i", 0.4427, 0, 0.0728]], "relaxed_in": "r²SCAN", "starting_structure": "a calculated one from the Open Quantum Materials Database"}, "values": {"host_band_gap_eV": 6.63, "stable_charges": [1, 0, -2], "further_charges_may_be_stable": true, "transition_levels": [{"charges": "+1/0", "above_valence_band_eV": 1.14, "below_conduction_band_eV": 5.5}, {"charges": "0/-2", "above_valence_band_eV": 2.45, "below_conduction_band_eV": 4.18}], "formation_energy_with_fermi_level_at_valence_band_top_eV": {"+1": 2.3, "0": 3.43, "-1": 6.05, "-2": 8.34}, "formation_energy_with_fermi_level_in_mid_gap_eV": 1.71, "growth_for_these_energies": {"favours_the_defect": "most", "chemical_potentials_from_elements_at_0_K_eV": {"O": -1.1}, "in_equilibrium_with": ["the phases into which the crystal would decompose, in its place", "O₂ gas at 1000 K and 1 bar"]}, "opposite_growth": {"chemical_potentials_from_elements_at_0_K_eV": {"O": -4.56}, "in_equilibrium_with": ["the phases into which the crystal would decompose, in its place", "elemental Si", "solid Al₂O₃ from the Materials Project", "solid Al₂SiO₅ from the Materials Project"], "adds_to_formation_energy_eV": 3.46}, "unpaired_electrons": {"+1": 1, "0": 0, "-2": 0}, "capture_of_a_carrier": {"charge_before": 0, "captures": "electron", "zero_phonon_line_eV": 4.01, "relaxation_energy_eV": null, "mean_phonon_energy_meV": null, "huang_rhys_factor": null, "classical_barrier_to_nonradiative_capture_eV": null, "emission_peak_if_radiative_eV": null, "emission_width_at_300_K_eV": null}}, "ground_state": {"method": "r²SCAN", "program": "our DFT code", "energy_above_hull_meV_per_atom": 61, "magnetic_order": "none"}, "notes_on_the_results": {"notes": ["Aligned by the mean electrostatic potential, HSE06's valence-band top lies 0.94 eV below r²SCAN's, and its conduction-band bottom 0.15 eV above r²SCAN's, whose gap is 5.54 eV with the supercell's settings. Unless it is said below, a deep level stays put while those edges move, so its depth changes by that edge's shift.", "The level (0/−2) takes more than one electron at once (negative U), and there the charge −1 lies 0.16 eV higher.", "At a charge of −2, it has 3 Al at 1.72 to 1.89 Å, and one Al atom has moved 1.3 Å towards it. At a charge of 0, it has 1 O at 1.51 Å. At a charge of +1, with one unpaired electron and 71% of the atoms' spin on one O, it has 1 O at 1.38 Å.", "These energies put the crystal 61 meV per atom above its competing phases of other formulas, so it is taken as level with them, which narrows the chemical potentials' range or fixes them. From its element at 0 K, whatever else that would form, it costs 1.10 eV less.", "Where a closed shell's last filled and first empty orbitals lay close in energy and were at least partly localised, our DFT code relaxed it in r²SCAN both without spin and as a triplet. For the charge of +2, where they lay 0.09 eV apart, the triplet was then relaxed in VASP too, and there it lies 0.36 eV lower than the closed shell, and so takes its place. No state with opposed spins and no net moment was sought.", "At a charge of 0 the defect can capture an electron from the conduction-band bottom, which frees 4.01 eV. The energy that the atoms then give to phonons is uncertain, since before they move the captured carrier may lie partly in a band, so it isn't given, and nor is what follows from it. Any error in HSE06's gap passes into these energies. This capture is at the level (0/−1), 2.62 eV above the valence-band top and 4.01 eV below the conduction-band bottom. That isn't among the levels above, since the state at a charge of −1 seems to miss being stable by 0.16 eV (which isn't settled) where it comes nearest. In that state, with one unpaired electron and 84% of the atoms' spin on two O, it has 3 Al at 1.80 to 1.94 Å and 1 O at 2.05 Å, and one Al atom has moved 1.3 Å towards it.", "This method gives each carrier all of its band edge's move from r²SCAN to HSE06, or none of it, though a carrier may really take a part. Carriers that several atoms near the defect share are given none, which may leave the calculated state too low at a charge of +2, +1 and −1. So the energy at a charge of +2 turns on that, and isn't settled.", "These numbers aren't settled, and are only for information. With the Fermi level at the valence-band top, the formation energy came out at 2.90 eV at a charge of +2.", "O₂ is taken as no richer than at 1000 K and 1 bar, and all else is at 0 K. With the Fermi level less than 2.46 eV below the conduction-band bottom its energy is below zero, so it would form until it had pushed the Fermi level back. No growth is in equilibrium with so unstable a crystal. Its own atoms' chemical potentials are on average 0.06 eV higher than those that are used, and one element's may be many times that, which would shift the formation energies, but not the levels.", "Each charge's spin was chosen at a k-point that splits degenerate levels, and in PBEsol unless another came close there or a triplet was run as above, so a higher one may be the true one. Only its likeliest places were calculated, so a lower one may have been missed. Only the nearest neighbours are listed, so longer bonds may be left out. HSE06 often makes so wide a gap too narrow, by a few tenths of an eV or, in the widest, by over 2 eV, so levels may lie further from one edge or both than is given, and one just inside the true gap may be missed. The edges' error also passes into the formation energies of charged states, and of those with a shallow or localised carrier."], "on_the_method": {"known_error": "This sort of defect wasn't checked systematically, but donors' levels deeper than 0.1 eV were 0.4 eV from measured ones on average, and anion vacancies' 0.6 eV; formation energies were 0.5 eV off for Schottky and Frenkel pairs, nearly all in halides, and a like calculation of neutral oxygen vacancies was 0.8 eV off."}}, "run_times": {"this_property": ["Our DFT code, r²SCAN single point (13 atoms, 80 k-points): 5 s on 4 vCPUs (Intel Xeon 6975P-C).", "Our DFT code, HSE06 single point with band energies (13 atoms, 48 k-points, bands at 1 k-point): 3.9 min on 16 vCPUs (AMD EPYC).", "Our DFT code, r²SCAN single point with band energies (13 atoms, 144 k-points, bands at 4 k-points): 7 s on 4 vCPUs (AMD EPYC).", "Our DFT code, r²SCAN DFPT Γ-point phonons, permittivity and Born charges with their ground state (13 atoms, 80 k-points, further k-points of its own for the field's response): 16 s on 16 vCPUs (AMD EPYC).", "pydefect, finite-size charge corrections, 20 runs: 2 to 4 s each on 4 vCPUs, summing to 47 s.", "Our DFT code, r²SCAN relaxation of a supercell's atoms, to compare its spins, 2 runs (105 atoms, 1 k-point): 2.6 min (3 steps) and 18 min (spin-polarised, 12 steps) on 4 vCPUs (Intel Xeon).", "Its runs, timed or not, include those on the perfect crystal, and any on an element, but not those behind its hull of competing phases."]}}